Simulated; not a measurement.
{"formula": "ZnAl10O16", "space_group": "R3m", "property": "point defect", "of": {"defect": "N on O's site", "site": ["O", "9b", 0.1542, 0.8458, 0.2676]}, "method": {"name": "HSE06 supercell at one k-point, with the atoms held where r²SCAN left them after a search in PBEsol, and corrected for its size", "program": "VASP 6.6.1, with our DFT code for the band gap and the permittivities, and pydefect 0.10.1 for the correction"}, "notes": ["But for a few atoms, the crystal's cell is nearly 2 copies of a smaller one. The smaller cell's bands and phonon branches are folded into this one's zone, so a gap may be direct, or a state or mode lie at Γ, only by that folding.", "Only the nearest neighbours are listed, so longer bonds may be left out.", "The remaining notes are on the crystal's structure and ground state.", "The gap in r²SCAN is typically 20 to 30% too narrow, by our tests."], "caution": "Some of these results are doubtful; see the notes after them.", "values": {"host_band_gap_eV": 6.41, "stable_charges": [0, -1], "further_charges_may_be_stable": true, "transition_levels": [{"charges": "0/-1", "above_valence_band_eV": 1.85, "below_conduction_band_eV": 4.56}]}, "structure": {"cell": {"a": 5.656, "c": 27.116}, "sites": [["Zn", "3a", 0, 0, 0.0002], ["Al", "3a", 0, 0, 0.1185], ["Al", "3a", 0, 0, 0.3118], ["Al", "3a", 0, 0, 0.5001], ["Al", "3a", 0, 0, 0.6213], ["Al", "9b", 0.1615, 0.8385, 0.8895], ["Al", "9b", 0.1686, 0.8314, 0.3968], ["O", "3a", 0, 0, 0.1874], ["O", "3a", 0, 0, 0.4344], ["O", "3a", 0, 0, 0.6878], ["O", "3a", 0, 0, 0.9273], ["O", "9b", 0.1542, 0.8458, 0.2676], ["O", "9b", 0.165, 0.835, 0.7629], ["O", "9b", 0.166, 0.834, 0.5237], ["O", "9b", 0.1875, 0.8125, 0.0217]], "relaxed_in": "r²SCAN", "starting_structure": "a calculated one from the Materials Project"}, "ground_state": {"method": "r²SCAN", "program": "our DFT code", "energy_above_hull_meV_per_atom": 29, "magnetic_order": "none"}, "notes_on_the_results": {"notes": ["Charges from +1 to −1 were calculated, in a supercell of 81 atoms whose images lie 9.6 Å apart. There, at one mean-value k-point, away from Γ, VASP relaxed ten defect structures with PBEsol, and then, with r²SCAN, the best at each charge that the defect held. A relaxation stops, often at its first step in the second functional, once it is predicted to gain under 4 meV more in the first or 8 meV in the second, and that gain is counted. One that runs out of steps may have up to 50 meV left. The size correction (after Kumagai and Oba) uses a static permittivity of 8.4 to 8.6 by axis. Of three sites it is on the one that is lowest at a charge of −1, by 0.80 and 1.42 eV in PBEsol. Its other charges were started only there, and on another site its levels may differ. Of the eight sites that O has, only three were calculated.", "VASP then ran HSE06 on three of the defect's structures and on the perfect cell, with the atoms held. Those are the states that were stable in r²SCAN or might become so, and the hybrid hasn't tested any other charge. The valence-band top is the perfect cell's highest level, moved by r²SCAN's step from its k-point to the true top, and the gap of 6.4 eV is HSE06's by our DFT code.", "The study in r²SCAN has these doubts. At a charge of +1, but for the move of the valence-band top to HSE06's, holes are bound hardly more deeply than in the perfect crystal, if at all, and may lie on the host. So that charge isn't counted. Whether a charge more positive than 0 is stable isn't known, since that turns on an energy that this method can't give. The hybrid ran only on its structures, so a level beside a charge of +1 isn't settled here either.", "As the Fermi level rises through the gap, the defect's charge goes from 0 to −1. (0/−1) lies 1.85 eV above the valence-band top and 4.56 eV below the conduction-band bottom. No positive state was found to be stable in the gap (though the crossing (+1/0) lies only 0.13 eV inside the valence band).", "Counting from the valence-band top, the study from r²SCAN's energies, in the same gap, has (+1/0) at 0.44 eV; (0/−1) at 2.04 eV. Not all of that study's levels are settled.", "At a charge of −1, it has 4 Al at 1.82 to 1.92 Å, where O had 4 Al at 1.84 to 2.01 Å. At a charge of 0, with one unpaired electron and 67% of the atoms' spin on one N, it has 4 Al at 1.87 to 2.05 Å, where O had 4 Al at 1.84 to 2.01 Å.", "At a charge of +1, HSE06 leaves a force of 0.9 eV/Å, net of any in the perfect cell, on an atom of a localised state that misses being stable by 0.13 eV, so that state might gain up to some tenths of an eV by relaxing.", "HSE06 often makes so wide a gap too narrow, by a few tenths of an eV or, in the widest, by over 2 eV, so levels may lie further from one edge or both than is given, and one just inside the true gap may be missed."], "on_the_method": {"known_error": "Only two deep acceptors' levels were checked, which were 0.06 and 0.13 eV deeper than measured."}}, "run_times": {"this_property": ["Our DFT code, r²SCAN single point (27 atoms, 32 k-points): 10 s on 4 vCPUs (Intel Xeon Platinum 8488C).", "Our DFT code, HSE06 single point with band energies (27 atoms, 25 k-points, bands at 1 k-point): 41 s on 16 vCPUs (AMD EPYC).", "Our DFT code, r²SCAN single point with band energies (27 atoms, 108 k-points, bands at 4 k-points): 18 s on 4 vCPUs (AMD EPYC).", "Our DFT code, r²SCAN DFPT Γ-point phonons, permittivity and Born charges with their ground state (27 atoms, 32 k-points, further k-points of its own for the field's response): 43 s on 16 vCPUs (AMD EPYC).", "pydefect, finite-size charge corrections, 12 runs: 2 to 3 s each on 4 vCPUs (AMD EPYC), summing to 26 s.", "Its runs, timed or not, include those on the perfect crystal, and the semilocal search for the defect's structures."]}}